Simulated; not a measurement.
{"formula": "La3SbS5Cl2", "space_group": "Cc", "property": "relaxed structure and formation energy", "method": {"name": "r²SCAN+rVV10", "program": "dft"}, "notes": ["A learned potential took the relaxation's first steps, and DFT finished it. No distortion of lower symmetry was looked for, except any that an order of spins or orbitals brings, so the crystal may be unstable against one.", "The values with spin–orbit coupling rest on a further run, with no atom moved. All the others leave it out.", "The hull is built from a list of measured and predicted phases of these elements, in the same method. Most of those were relaxed by a learned potential and then loosely by DFT, which in a few left the potential's cell as it was.", "A label such as La1 counts that element's sites, in the structure's order.", "Our list of phases has no other structure of this formula, so none was compared.", "The gap in r²SCAN+rVV10 is typically 20 to 30% too narrow, by our tests."], "structure": {"cell": {"a": 22.211, "b": 7.111, "c": 7.134, "beta": 98.98}, "sites": [["La", "4a", 0, 0.2019, 0], ["La", "4a", 0.1536, 0.2105, 0.6552], ["La", "4a", 0.2977, 0.2147, 0.1434], ["Sb", "4a", 0.4528, 0.1927, 0.9296], ["S", "4a", 0.0333, 0.4285, 0.6766], ["S", "4a", 0.073, 0.0561, 0.3334], ["S", "4a", 0.228, 0.0507, 0.4016], ["S", "4a", 0.3829, 0.0609, 0.4787], ["S", "4a", 0.4168, 0.4247, 0.1403], ["Cl", "4a", 0.1627, 0.3865, 0.0283], ["Cl", "4a", 0.2845, 0.3915, 0.7709]], "relaxed_in": "r²SCAN+rVV10", "before_relaxation": {"source": "a calculated one from the Open Quantum Materials Database", "space_group": "Cc", "cell": {"a": 22.274, "b": 7.135, "c": 7.154, "beta": 99.02}, "sites": [["La", "4a", 0, 0.2014, 0], ["La", "4a", 0.1537, 0.2094, 0.6574], ["La", "4a", 0.2981, 0.2135, 0.1441], ["Sb", "4a", 0.4535, 0.1933, 0.9288], ["S", "4a", 0.0333, 0.43, 0.6797], ["S", "4a", 0.073, 0.0563, 0.3358], ["S", "4a", 0.2281, 0.05, 0.4027], ["S", "4a", 0.3828, 0.0617, 0.4802], ["S", "4a", 0.4174, 0.4257, 0.1436], ["Cl", "4a", 0.1627, 0.3882, 0.0268], ["Cl", "4a", 0.2844, 0.394, 0.7752]]}}, "values": {"formation_energy_eV_per_atom": -2.139, "energy_above_hull_meV_per_atom": 0, "cohesive_energy_eV_per_atom": 5.18, "band_gap_eV": 2.71, "gap_is_direct": true, "least_direct_gap_eV": 2.71, "density_g_per_cm3": 4.59, "volume_Å3_per_atom": 25.29, "magnetic_order": "none", "formation_energy_with_spin_orbit_eV_per_atom": -2.137, "band_gap_with_spin_orbit_eV": 2.62, "least_direct_gap_with_spin_orbit_eV": 2.64, "dimensions_of_bonding": 3, "is_polar": true, "nearest_neighbours_Å": {"Sb–S": 2.44, "La–S": 2.83, "La–Cl": 2.91}, "neighbours": {"La1": "7 S at 2.83 to 3.08 Å and 1 Sb at 3.47 Å", "La2 and La3": "5 S at 2.83 to 3.11 Å and 3 Cl at 2.91 to 3.22 Å", "Sb": "7 S (3 at 2.44 to 2.46 and 4 at 3.31 to 3.48 Å) and 1 La at 3.47 Å", "S1": "2 Sb at 2.46 and 3.31 Å and 3 La (1 at 2.96, 1 at 3.00 and 1 at 3.11 Å)", "S2": "4 La at 2.83 to 3.02 Å", "S3": "4 La at 2.83 to 2.89 Å", "S4 and S5": "1 Sb at 2.44 to 2.45 Å and 3 La at 2.98 to 3.08 Å", "Cl1": "3 La (1 at 2.92, 1 at 3.02 and 1 at 3.22 Å)", "Cl2": "3 La (1 at 2.91, 1 at 2.97 and 1 at 3.17 Å)"}, "lowest_mixture_of_other_formulas": [{"formula": "La2S3", "space_group": "Pnma", "share_of_atoms": 0.409, "formation_energy_eV_per_atom": -2.538, "structure_is_from": "the Materials Project"}, {"formula": "La3S2Cl5", "space_group": "P2_1/c", "share_of_atoms": 0.364, "formation_energy_eV_per_atom": -2.762, "structure_is_by_analogy": true}, {"formula": "Sb2S3", "space_group": "Pnma", "share_of_atoms": 0.227, "formation_energy_eV_per_atom": -0.319, "structure_is_from": "the Materials Project"}], "energy_above_that_mixture_meV_per_atom": -23}, "notes_on_the_results": {"notes": ["Through its 7 S, La1 shares faces with 3 Sb, edges with 5 La and 1 Sb, and corners with 6 La. Through its 5 S and 3 Cl, La2 shares a face with 1 La, edges with 6 La and 1 Sb, and corners with 5 La and 2 Sb. Through its 5 S and 3 Cl, La3 shares a face with 1 La, edges with 5 La and 2 Sb, and corners with 5 La and 2 Sb. Through its 7 S, Sb shares faces with 3 La, edges with 4 La and 2 Sb, and corners with 4 La and 2 Sb.", "The formation energy is relative to double hcp La, rhombohedral Sb, orthorhombic S₈ and Cl₂ molecules.", "The relaxed crystal is itself among the listed phases, one from OQMD.", "No moments survive from a start with parallel spins.", "The band gap is direct, at the zone-boundary point k = (1, 0, 0). The valence bands are as high at the zone-boundary point k = (0.5, 0.5, −0.5), to within 0.01 eV. Here k is in the reciprocal axes of the conventional cell."], "on_the_method": {"known_error": "On compounds with a large volume per atom in our tests, it missed measured formation enthalpies by 0.06 eV per atom and volumes by 1.7% on average. Its competing phases and elements may have used any of our builds. Put on one zero, their energies agreed within 0.13 meV per atom in nine of ten, but about one magnetic run in fifty ended in another state."}}, "run_times": {"relaxation_and_ground_state": ["The learned potential PET-MAD, first guess at the structure, which DFT may not use (22 atoms): 18 s on 4 vCPUs (AMD EPYC).", "r²SCAN+rVV10 single point, 2 runs (22 atoms): 20 s (25 k-points, spin-polarised) and 27 s (100 k-points) on 16 vCPUs (Intel Xeon).", "r²SCAN+rVV10 single point (22 atoms, 15 k-points): 27 s on 4 vCPUs (Intel Xeon).", "r²SCAN+rVV10 relaxation (22 atoms, 25 k-points, 7 steps): 46 s on 16 vCPUs (Intel Xeon).", "r²SCAN+rVV10 single point with band energies, 2 runs (22 atoms, 25 k-points): 46 s (bands at 50 k-points) and 57 s (bands at 64 k-points) on 16 vCPUs (Intel Xeon).", "r²SCAN+rVV10+SOC single point with band energies (22 atoms, 15 k-points, bands at 11 k-points): 48 s on 16 vCPUs (Intel Xeon).", "Together these used 68 vCPU-minutes."]}}